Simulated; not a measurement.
{"formula": "K3YSi2O7", "space_group": "P6_3/mmc", "property": "relaxed structure and formation energy", "method": {"name": "r²SCAN", "program": "dft", "known_error": "On oxides and halides in our tests, it missed measured formation enthalpies by 0.07 eV per atom and volumes by 1% on average. Its competing phases and elements may have used any of our builds. Put on one zero, their energies agreed within 0.13 meV per atom in nine of ten, but about one magnetic run in fifty ended in another state."}, "notes": ["The hull is built from a list of measured and predicted phases of these elements, in the same method. Most of those were relaxed by a learned potential and then loosely by DFT, which in a few left the potential's cell as it was.", "In our tests the cohesive energies of 22 transition metals missed by 0.4 eV per atom on average, and a compound carries its elements' errors in proportion.", "A label such as K1 counts that element's sites, in the structure's order.", "The formation energy is relative to bcc K, hcp Y (ferromagnetic in r²SCAN, unlike the real metal; the moments lower that metal by about 40 meV per Y atom), diamond Si and O₂ molecules.", "Our list of phases has no other structure of this formula, so none was compared.", "The gap in r²SCAN is typically 20 to 30% too narrow, by our tests."], "caution": "Some of these results are doubtful; see the notes after them.", "structure": {"cell": {"a": 5.775, "c": 14.102}, "sites": [["K", "2b", 0, 0, 0.25], ["K", "4f", "1/3", "2/3", 0.5882], ["Y", "2a", 0, 0, 0], ["Si", "4f", "1/3", "2/3", 0.133], ["O", "2c", "1/3", "2/3", 0.25], ["O", "12k", 0.1795, 0.359, 0.0965]], "relaxed_in": "r²SCAN", "before_relaxation": {"source": "a calculated one from the Materials Cloud three-dimensional crystals database, as copied in the data set Massive Atomic Diversity", "space_group": "P6_3/mmc", "cell": {"a": 5.759, "c": 14.11}, "sites": [["K", "2b", 0, 0, 0.25], ["K", "4f", "1/3", "2/3", 0.587], ["Y", "2a", 0, 0, 0], ["Si", "4f", "1/3", "2/3", 0.1327], ["O", "2c", "1/3", "2/3", 0.25], ["O", "12k", 0.1782, 0.3564, 0.0961]]}}, "values": {"formation_energy_eV_per_atom": -2.94, "energy_above_hull_meV_per_atom": 0, "cohesive_energy_eV_per_atom": 5.7, "band_gap_eV": 4.17, "gap_is_direct": true, "least_direct_gap_eV": 4.17, "density_g_per_cm3": 3.05, "volume_Å3_per_atom": 15.66, "magnetic_order": "none", "dimensions_of_bonding": 3, "is_polar": false, "nearest_neighbours_Å": {"Si–O": 1.62, "Y–O": 2.25, "K–O": 2.81}, "neighbours": {"K1": "9 O (6 at 2.81 and 3 at 3.33 Å)", "K2": "9 O (6 at 2.89 and 3 at 3.02 Å)", "Y": "6 O at 2.25 Å [YO₆ octahedron]", "Si": "4 O (3 at 1.62 and 1 at 1.65 Å) [SiO₄ tetrahedron]", "O1": "2 Si at 1.65 Å (180° apart) and 3 K at 3.33 Å", "O2": "1 Si at 1.62 Å, 1 Y at 2.25 Å and 4 K (1 at 2.81, 2 at 2.89 and 1 at 3.02 Å)"}, "shortest_distances_of_other_pairs_Å": {"K–Si": 3.12, "Si–Si": 3.3, "K–Y": 3.53, "Y–Si": 3.83}, "lowest_mixture_of_other_formulas": [{"formula": "K2SiO3", "space_group": "Cmce", "share_of_atoms": 0.692, "formation_energy_eV_per_atom": -2.538, "structure_is_by_analogy": true}, {"formula": "Y2SiO5", "space_group": "C2/c", "share_of_atoms": 0.308, "formation_energy_eV_per_atom": -3.656, "structure_is_from": "the Materials Project"}], "energy_above_that_mixture_meV_per_atom": -59}, "notes_on_the_results": {"notes": ["A learned potential took the relaxation's first steps, and DFT finished it. Its relaxation looked for no distortion of lower symmetry, except any that an order of spins or orbitals brings. A separate calculation of its harmonic phonons, in the same method, gave an imaginary mode. That may mean that the crystal would distort at 0 K. These values are for the structure as given.", "Through its 6 O, Y shares corners with 6 Si. Through its 4 O, Si shares corners with 3 Y and 1 Si (Si–O–Si 180°). That count leaves out K.", "The K₂SiO₃ in the mixture lies 5 meV per atom below a measured form, which is in space group P2_1/c (COD 1530995).", "The relaxed crystal is itself among the listed phases, one built by analogy with a form of K₃LuSi₂O₇.", "No moments survive from a start with parallel spins.", "The band gap is direct, at Γ."]}, "run_times": {"relaxation_and_ground_state": ["The learned potential PET-MAD, first guess at the structure, which DFT may not use (26 atoms): 11 s on 4 vCPUs (AMD EPYC).", "r²SCAN single point, 2 runs (26 atoms): 17 s (32 k-points, spin-polarised) and 29 s (147 k-points) on 4 vCPUs (Intel Xeon).", "r²SCAN relaxation (26 atoms, 32 k-points, 5 steps): 12 s on 4 vCPUs (AMD EPYC 9R45).", "r²SCAN single point with band energies, 2 runs (26 atoms, 32 k-points): 16 s (bands at 40 k-points) and 18 s (bands at 3 k-points) on 4 vCPUs (Intel Xeon).", "Together these used 6.9 vCPU-minutes."]}}